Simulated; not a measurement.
{"formula": "YIr2Si4", "space_group": "Pnma", "property": "Bader charges", "method": {"name": "r²SCAN, with Bader's analysis of the density", "program": "our DFT code", "known_error": "In our tests on over 100 crystals, our DFT code's and VASP's mean charges of an element differed by 0.01 e in the median, and by about 0.3 e at most, in perchlorates, where our DFT code's match a calculation with all the electrons."}, "notes": ["Sites are numbered by element in the order of the structure's list, and are given only where an element's atoms differ by 0.05 e or more.", "A Bader charge is not an oxidation state: in a salt it's usually smaller, and in an alloy it also counts how the atoms share the space.", "Our own script averages the atoms' charges, and gives any maximum of the density on a bond between two like atoms of a non-metal or metalloid to those atoms.", "Electrons between the atoms, as in an electride, count as an atom's unless the density has a maximum there.", "The values leave out spin–orbit coupling."], "values": {"mean_charges_e": {"Y": 1.67, "Ir": -2.11, "Si": 0.64}, "charges_of_unlike_sites_e": {"Si1": 1.03, "Si2": 0.45, "Si3": 0.66, "Si4": 0.41}, "mean_basin_volumes_Å3": {"Y": 13.6, "Ir": 22.7, "Si": 12.6}}, "structure": {"cell": {"a": 16.529, "b": 4.105, "c": 6.462}, "sites": [["Y", "4c", 0.141, 0.25, 0.0032], ["Ir", "4c", 0.2125, 0.25, 0.4799], ["Ir", "4c", 0.4669, 0.25, 0.2481], ["Si", "4c", 0.0649, 0.25, 0.5367], ["Si", "4c", 0.3052, 0.25, 0.7766], ["Si", "4c", 0.319, 0.25, 0.1851], ["Si", "4c", 0.4675, 0.25, 0.6339]], "relaxed_in": "r²SCAN", "starting_structure": "a calculated one from the Alexandria database"}, "ground_state": {"method": "r²SCAN", "program": "our DFT code", "energy_above_hull_meV_per_atom": 74, "magnetic_order": "none"}, "run_times": {"this_property": ["Our DFT code, r²SCAN single point with Bader charges (28 atoms, 192 k-points): 25 s on 16 vCPUs (AMD EPYC)."]}}